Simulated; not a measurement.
{"formula": "Ba2Ta6O15(SeO3)2", "space_group": "C2/m", "property": "relaxed structure and formation energy", "method": {"name": "r²SCAN", "program": "dft", "known_error": "On oxides and halides in our tests, it missed measured formation enthalpies by 0.07 eV per atom and volumes by 1% on average. Its competing phases and elements may have used any of our builds. Put on one zero, their energies agreed within 0.13 meV per atom in nine of ten, but about one magnetic run in fifty ended in another state."}, "notes": ["A learned potential took the relaxation's first steps, and DFT finished it. No distortion of lower symmetry was looked for, except any that an order of spins or orbitals brings, so the crystal may be unstable against one.", "The values with spin–orbit coupling rest on a further run, with no atom moved. All the others leave it out.", "The hull is built from a list of measured and predicted phases of these elements, in the same method. Most of those were relaxed by a learned potential and then loosely by DFT, which in a few left the potential's cell as it was.", "In our tests the cohesive energies of 22 transition metals missed by 0.4 eV per atom on average, and a compound carries its elements' errors in proportion.", "A label such as Ta1 counts that element's sites, in the structure's order.", "The formation energy is relative to bcc Ba, bcc Ta, trigonal Se and O₂ molecules.", "Our list of phases has no other structure of this formula, so none was compared.", "In a wide-gap oxide of Ti, V, Nb, Ta, Mo or W, the gap in r²SCAN is typically 0 to 15% below the measured edge of absorption, by our tests.", "With spin–orbit coupling a gap in r²SCAN is usually too narrow, so it needn't be nearer the real one than the gap without."], "structure": {"cell": {"a": 16.606, "b": 5.667, "c": 9.633, "beta": 97.18}, "sites": [["Ba", "4i", 0.1355, 0, 0.5338], ["Ta", "4i", 0.0996, 0, 0.9188], ["Ta", "4i", 0.3215, 0, 0.83], ["Ta", "4i", 0.4818, 0, 0.3334], ["Se", "4i", 0.2729, 0, 0.2692], ["O", "2a", 0, 0, 0], ["O", "4h", 0, 0.2799, 0.5], ["O", "4i", 0.2073, 0, 0.842], ["O", "4i", 0.3548, 0, 0.396], ["O", "4i", 0.4136, 0, 0.7164], ["O", "8j", 0.0632, 0.2403, 0.7783], ["O", "8j", 0.1458, 0.2502, 0.0519], ["O", "8j", 0.2201, 0.229, 0.333]], "relaxed_in": "r²SCAN", "before_relaxation": {"source": "a guess, made by putting other elements into another crystal's structure, and relaxing or resizing it with learned potentials", "space_group": "C2/m", "cell": {"a": 16.6, "b": 5.667, "c": 9.62, "beta": 97.11}, "sites": [["Ba", "4i", 0.1358, 0, 0.5354], ["Ta", "4i", 0.0995, 0, 0.9186], ["Ta", "4i", 0.3217, 0, 0.8298], ["Ta", "4i", 0.4817, 0, 0.3337], ["Se", "4i", 0.273, 0, 0.2694], ["O", "2a", 0, 0, 0], ["O", "4h", 0, 0.2798, 0.5], ["O", "4i", 0.2076, 0, 0.8416], ["O", "4i", 0.3546, 0, 0.397], ["O", "4i", 0.4137, 0, 0.7164], ["O", "8j", 0.0638, 0.2405, 0.7776], ["O", "8j", 0.1457, 0.2504, 0.0515], ["O", "8j", 0.2196, 0.2288, 0.3328]]}}, "values": {"formation_energy_eV_per_atom": -2.791, "energy_above_hull_meV_per_atom": 0, "cohesive_energy_eV_per_atom": 6.55, "band_gap_eV": 3.43, "gap_is_direct": false, "least_direct_gap_eV": 3.46, "density_g_per_cm3": 6.85, "volume_Å3_per_atom": 14.51, "magnetic_order": "none", "formation_energy_with_spin_orbit_eV_per_atom": -2.787, "band_gap_with_spin_orbit_eV": 3.31, "least_direct_gap_with_spin_orbit_eV": 3.43, "dimensions_of_bonding": 3, "is_polar": false, "nearest_neighbours_Å": {"Se–O": 1.71, "Ta–O": 1.85, "Ba–O": 2.74}, "neighbours": {"Ba": "11 O at 2.74 to 3.09 Å", "Ta1": "6 O at 1.92 to 2.02 Å [TaO₆ octahedron, angles 87 to 94°]", "Ta2": "6 O (4 at 1.85 to 1.99 and 2 at 2.24 Å) [TaO₆ octahedron, uneven bonds, angles 79 to 100°]", "Ta3": "6 O at 1.86 to 2.27 Å [TaO₆ octahedron, uneven bonds, angles 76 to 100°]", "Se": "3 O (1 at 1.71 and 2 at 1.72 Å) [SeO₃ trigonal pyramid]", "O1, O5 and O7": "2 Ta at 1.85 to 2.00 Å (162 to 180° apart)", "O2": "2 Ta at 2.03 Å (104° apart) and 2 Ba at 2.74 Å", "O3 and O6": "2 Ta at 1.91 to 2.02 Å (162 to 170° apart) and 1 Ba at 3.06 to 3.09 Å", "O4 and O8": "1 Se at 1.71 to 1.72 Å, 1 Ta at 2.24 to 2.27 Å (Se–O–Ta 113 to 120°) and 2 Ba at 2.84 to 3.00 Å"}, "shortest_distances_of_other_pairs_Å": {"Ta–Ta": 3.19, "Ba–Ta": 3.75}, "lowest_mixture_of_other_formulas": [{"formula": "BaTa2O6", "space_group": "Pbam", "share_of_atoms": 0.581, "formation_energy_eV_per_atom": -3.283, "structure_is_by_analogy": true}, {"formula": "Ta2O3(SeO3)2", "space_group": "P2_1/c", "share_of_atoms": 0.419, "formation_energy_eV_per_atom": -2.035, "structure_is_by_analogy": true}], "energy_above_that_mixture_meV_per_atom": -31}, "notes_on_the_results": {"notes": ["Through its 11 O, Ba shares faces with 4 Ta, edges with 3 Ba and 3 Se, and corners with 2 Ba and 4 Ta. Through its 6 O, Ta1 shares a face with 1 Ba, and corners with 6 Ta (Ta–O–Ta 162 to 180°). Through its 6 O, Ta2 shares a face with 1 Ba, and corners with 2 Ba, 4 Ta (Ta–O–Ta 162 to 174°) and 2 Se. Through its 6 O, Ta3 shares faces with 2 Ba, an edge with 1 Ta, and corners with 2 Ba, 3 Ta (Ta–O–Ta 162 to 170°) and 1 Se. Through its 3 O, Se shares edges with 3 Ba, and corners with 3 Ta.", "The relaxed crystal is itself among the listed phases, one built by analogy with a form of Ba₂Ta₆Te₂O₂₁.", "No moments survive from a start with parallel spins.", "The band gap is indirect, from the zone-boundary point k = (1, 0, 0) to the zone-boundary point k = (0, 0, 0.5). The least direct gap lies at a point near k = (1.02, 0, −0.39). Here k is in the reciprocal axes of the conventional cell."]}, "run_times": {"relaxation_and_ground_state": ["The learned potential PET-MAD, first guess at the structure, which DFT may not use (31 atoms): 14 s on 4 vCPUs (Intel Xeon).", "r²SCAN single point, 2 runs (31 atoms): 10 s (24 k-points, spin-polarised) and 18 s (96 k-points) on 16 vCPUs (AMD EPYC).", "r²SCAN single point (31 atoms, 16 k-points): 19 s on 4 vCPUs (AMD EPYC).", "r²SCAN relaxation (31 atoms, 24 k-points, 7 steps): 23 s on 16 vCPUs (AMD EPYC).", "r²SCAN single point with band energies, 3 runs (31 atoms, 24 k-points): from 10 s (bands at 10 k-points) to 24 s (bands at 64 k-points) on 16 vCPUs (AMD EPYC), summing to 53 s.", "r²SCAN+SOC single point with band energies, 2 runs (31 atoms, 16 k-points): 27 s (bands at 13 k-points) and 30 s (with a search for the band edges over many further k-points) on 16 vCPUs (AMD EPYC).", "Together these used 45 vCPU-minutes."]}}